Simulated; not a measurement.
{"material": "amorphous SiO₂/largely crystalline HfO₂ with an oxide layer of 75% Ta and 25% Pr", "family": "dipole layers between amorphous silica and largely crystalline hafnia", "design": {"dopant": "Pr", "codopant": "Ta", "share": 75}, "added_cations_1e14_per_cm2": {"Pr": 1.81, "Ta": 5.44}, "method": "Learned potentials made this structure. NEP89 quenched the two films, and PET-MAD relaxed them, and then, with every mass set to 25 u, melted the middle of the stack at 5000 K, held it at 3200 K for 4.5 ps, cooled it to 1400 K in 9 ps and then to 100 K, and relaxed it. r²SCAN in our DFT code at 500 eV (PAW, Γ point, dipole correction) then relaxed it for up to 12 steps, towards 0.12 eV/Å. Atoms tagged 0 stayed where the potentials put them, and those tagged 2 moved as one body. The undoped stacks' and crystalline oxides' values were calculated beforehand in our DFT code, with the same PAW files. A threshold shift is the vacuum step of a blank, which is the same stack with a layer of HfO₂, less this stack's. The learned potential is poor for open 4f shells, so it melted La in place of Pr, and only the DFT relaxation tells the two apart. There Pr is trivalent, with its 4f electrons held in the core, so their levels are left out of the gap.", "check_against_measurements": "This method missed its check: for six elements, differences between mean shifts were 0.32 V off, where 0.25 was allowed and predicting no change gives 0.44. That supports a large change's direction, and not its size. The other quantities are unchecked. No measured shift was compared for Pr.", "limits": "There is no silicon channel, gate metal or fixed charge, and the layer was put at the interface by hand. The potentials have no explicit long-range electrostatics. PET-MAD's energies favour large dipoles more than r²SCAN's do, so it probably exaggerates differences between layers. The slab's free faces can set its gap. The melt's height is fixed by an assumed volume for each oxide, which the added thickness mostly repeats.", "note": "This is one small glass. Its step scatters from glass to glass by 0.6 to 1.2 V, depending on the layer, so only the mean of many is a prediction. A state's shares are as our DFT code divides it among the atoms, and another division would give other shares.", "caution": "Some of these results are doubtful; see the notes after them.", "zero_of_the_shifts": "The blank only adds HfO₂ to HfO₂, which should shift nothing, yet its vacuum step lies 0.26 ± 0.05 V from that of the stack with no layer, for an unknown cause. So the zero of these shifts is unsure by about that much, and those from the blank were mostly more negative than the measured ones. This layer's mean shift is negative from the blank and positive from the stack with no layer, so the calculation doesn't show which way it moves a threshold.", "threshold_shift_of_all_cells_V": {"mean": -0.26, "standard_error": 0.074, "cells": 127, "mean_from_the_stack_with_no_layer": 0.009}, "r2SCAN": {"vacuum_step_hafnia_less_silica_eV": -2.056, "slab_gap_eV": 4.285, "highest_filled_state_shares": {"Si": 0.01, "O": 0.96, "Hf": 0.02, "Ta": 0.01, "Pr": 0.0}, "lowest_empty_state_shares": {"Si": 0.0, "O": 0.39, "Hf": 0.61, "Ta": 0.0, "Pr": 0.0}, "threshold_shift_V": -0.249, "largest_force_left_eV_per_angstrom": 0.262, "dopants": {"Pr": {"effective_coordination_number": 5.55, "oxygen_bond_angstrom": 2.442, "share_of_its_oxygens_on_Si": 0.27, "share_of_its_oxygens_on_Hf": 0.64}, "Ta": {"effective_coordination_number": 4.5, "oxygen_bond_angstrom": 1.903, "share_of_its_oxygens_on_Si": 0.4, "share_of_its_oxygens_on_Hf": 0.32}}, "Si_O_Si_bridges": 42, "oxygens_on_one_Si": 12, "O_O_bonds": 0}, "structure_from_the_learned_potentials": {"cell_angstrom": [10.5, 10.5, 30.0], "elements": "Si O Si Si Si O O Si O O Si O O O O O Si O Si O O O O Si O Si Si O O O O Si O O O Si Si Si O O O Si Si Si Si O Si O O O O O O Si O O Si O O O O O O O O O Si O O Si O O Hf Hf O O O O Hf O Hf O O O O O O O Hf O O O O Hf Hf O O O Hf Hf O O Hf Hf O O O Hf O O O O O O O Hf Hf O Hf O O O O O O O O Hf O Hf O Hf Hf O O Hf O Hf O Hf O Hf Hf O O O O Ta O Ta O Pr O Ta O Pr O O O O Ta O O O O O Ta O Ta O", "tags": "00010100000110000111010101100011010000111011011010101100001101001110101121222121112211121121222212212221221122112221221111221112121121122122111111111111111111111111111111", "positions_angstrom": [[4.517, 4.554, 6.421], [3.075, 4.313, 7.115], [4.161, 9.939, 6.439], [6.9, 9.564, 12.827], [8.043, 7.101, 6.504], [4.154, 0.933, 10.449], [4.951, 3.144, 5.765], [3.866, 0.668, 8.919], [1.1, 3.578, 8.781], [8.564, 9.489, 8.87], [5.426, 1.963, 6.782], [9.592, 0.384, 11.092], [10.144, 2.046, 13.173], [9.339, 2.092, 8.51], [1.422, 2.11, 6.674], [8.844, 5.83, 5.908], [1.598, 0.598, 7.255], [5.37, 10.17, 12.94], [2.991, 0.719, 11.556], [7.407, 9.558, 11.287], [9.036, 8.365, 6.566], [6.344, 2.126, 15.474], [6.899, 2.22, 7.347], [5.416, 7.928, 16.101], [2.257, 0.732, 8.733], [5.059, 5.973, 11.327], [8.852, 9.558, 10.508], [7.51, 6.721, 8.002], [4.508, 1.939, 8.136], [8.569, 0.456, 6.613], [1.589, 7.478, 12.202], [10.447, 7.43, 12.166], [5.689, 4.797, 7.528], [4.127, 7.246, 11.692], [2.621, 10.382, 6.219], [6.006, 6.187, 8.3], [9.541, 4.578, 6.623], [8.461, 1.982, 7.128], [6.11, 5.751, 12.533], [5.761, 6.13, 9.891], [9.792, 8.319, 10.963], [9.264, 9.726, 7.403], [4.442, 9.908, 14.263], [3.0, 8.214, 12.342], [1.624, 3.633, 7.228], [1.475, 1.242, 11.405], [0.136, 0.824, 12.263], [5.227, 0.574, 5.967], [1.683, 4.604, 19.33], [0.638, 4.596, 6.364], [7.017, 10.486, 17.257], [5.017, 7.252, 7.58], [0.552, 10.187, 13.352], [6.59, 6.558, 13.856], [9.304, 4.631, 8.257], [4.519, 5.859, 5.43], [5.155, 7.275, 5.953], [0.322, 10.137, 7.447], [7.631, 5.743, 14.719], [2.906, 9.622, 11.586], [6.736, 7.377, 5.569], [9.928, 7.85, 13.622], [4.384, 8.617, 5.532], [4.37, 9.854, 8.078], [10.085, 5.92, 11.73], [9.859, 3.586, 10.779], [10.39, 4.394, 12.142], [8.979, 3.137, 6.106], [5.321, 6.739, 14.965], [10.008, 3.449, 9.142], [3.564, 1.78, 12.671], [9.984, 4.375, 13.76], [3.637, 2.761, 23.049], [2.123, 6.254, 20.503], [8.88, 1.35, 22.564], [3.639, 1.389, 24.524], [1.89, 3.879, 22.747], [3.787, 0.011, 20.432], [0.138, 2.764, 23.045], [7.22, 2.435, 20.966], [5.41, 1.287, 20.493], [10.259, 3.946, 16.704], [5.385, 1.35, 22.563], [3.635, 6.648, 24.495], [1.44, 7.625, 15.298], [0.149, 7.386, 20.717], [6.913, 10.497, 20.125], [1.892, 9.136, 22.735], [5.334, 6.486, 20.34], [3.533, 2.499, 20.779], [7.137, 4.209, 24.568], [1.569, 1.882, 18.55], [3.634, 4.206, 24.57], [0.14, 8.019, 23.016], [5.385, 5.357, 24.133], [8.886, 3.876, 22.753], [0.154, 2.423, 20.756], [3.643, 9.445, 24.554], [8.89, 0.094, 24.141], [0.014, 8.732, 19.131], [5.385, 3.877, 22.758], [0.139, 4.209, 24.562], [7.14, 8.015, 23.02], [3.639, 3.74, 19.105], [0.136, 6.649, 24.487], [5.383, 6.604, 22.541], [1.72, 9.717, 19.089], [8.661, 6.401, 20.488], [5.394, 9.133, 22.738], [1.889, 6.608, 22.537], [7.74, 10.48, 13.867], [0.463, 7.26, 17.696], [7.134, 1.391, 24.525], [0.141, 9.446, 24.554], [0.139, 1.39, 24.515], [8.878, 1.003, 20.408], [3.641, 8.016, 23.017], [7.134, 6.649, 24.496], [7.297, 3.728, 19.107], [3.611, 7.768, 20.939], [7.326, 4.542, 17.328], [5.534, 2.634, 19.01], [8.881, 6.605, 22.538], [7.144, 9.446, 24.559], [6.974, 5.216, 20.459], [3.753, 5.178, 20.784], [9.302, 4.832, 19.391], [1.889, 5.357, 24.126], [8.658, 7.531, 18.809], [7.134, 2.763, 23.05], [3.592, 2.813, 17.195], [7.255, 9.056, 18.62], [8.887, 5.357, 24.128], [2.646, 7.229, 18.829], [7.142, 7.708, 20.933], [5.392, 0.095, 24.142], [1.893, 1.352, 22.562], [0.111, 3.39, 18.708], [8.89, 9.134, 22.736], [1.893, 0.095, 24.14], [0.069, 10.334, 20.819], [1.753, 0.924, 20.393], [3.656, 9.061, 19.024], [5.455, 8.183, 19.142], [4.964, 5.188, 18.622], [6.747, 7.723, 16.967], [1.56, 2.392, 15.288], [3.262, 3.638, 12.626], [3.43, 8.695, 13.852], [2.722, 1.14, 16.568], [1.33, 10.32, 16.16], [5.261, 4.253, 16.148], [9.301, 8.981, 15.984], [10.347, 2.926, 15.008], [5.537, 9.379, 15.353], [8.836, 6.267, 16.584], [3.958, 7.974, 16.853], [3.907, 4.259, 14.151], [8.811, 2.319, 18.84], [2.771, 5.3, 16.608], [0.281, 9.11, 14.954], [3.79, 0.089, 17.683], [9.071, 10.052, 18.884], [9.143, 1.624, 15.735], [4.194, 4.581, 11.295], [3.705, 0.636, 14.997], [7.482, 0.746, 15.625], [6.96, 8.039, 13.351], [2.239, 6.959, 16.884], [1.51, 4.121, 12.259]]}, "structure_after_r2SCAN": {"cell_angstrom": [10.5, 10.5, 30.0], "elements": "Si O Si Si Si O O Si O O Si O O O O O Si O Si O O O O Si O Si Si O O O O Si O O O Si Si Si O O O Si Si Si Si O Si O O O O O O Si O O Si O O O O O O O O O Si O O Si O O Hf Hf O O O O Hf O Hf O O O O O O O Hf O O O O Hf Hf O O O Hf Hf O O Hf Hf O O O Hf O O O O O O O Hf Hf O Hf O O O O O O O O Hf O Hf O Hf Hf O O Hf O Hf O Hf O Hf Hf O O O O Ta O Ta O Pr O Ta O Pr O O O O Ta O O O O O Ta O Ta O", "tags": "00010100000110000111010101100011010000111011011010101100001101001110101121222121112211121121222212212221221122112221221111221112121121122122111111111111111111111111111111", "positions_angstrom": [[4.517, 4.554, 6.421], [3.075, 4.313, 7.115], [4.161, 9.939, 6.439], [6.807, 9.133, 12.722], [8.043, 7.101, 6.504], [4.127, 0.803, 10.468], [4.951, 3.144, 5.765], [3.866, 0.668, 8.919], [1.1, 3.578, 8.781], [8.564, 9.489, 8.87], [5.426, 1.963, 6.782], [9.446, 0.138, 11.14], [10.155, 2.002, 12.945], [9.339, 2.092, 8.51], [1.422, 2.11, 6.674], [8.844, 5.83, 5.908], [1.598, 0.598, 7.255], [5.288, 9.754, 12.827], [2.91, 0.433, 11.478], [7.323, 9.179, 11.193], [9.036, 8.365, 6.566], [6.416, 1.577, 15.487], [6.899, 2.22, 7.347], [5.282, 7.413, 15.911], [2.257, 0.732, 8.733], [4.922, 5.654, 11.195], [8.777, 9.325, 10.473], [7.51, 6.721, 8.002], [4.508, 1.939, 8.136], [8.569, 0.456, 6.613], [1.441, 7.276, 12.061], [10.314, 7.182, 12.041], [5.689, 4.797, 7.528], [3.966, 6.888, 11.615], [2.621, 10.382, 6.219], [6.006, 6.187, 8.3], [9.541, 4.578, 6.623], [8.461, 1.982, 7.128], [5.989, 5.339, 12.354], [5.715, 6.037, 9.86], [9.718, 8.041, 10.79], [9.264, 9.726, 7.403], [4.383, 9.505, 14.156], [2.884, 7.929, 12.207], [1.624, 3.633, 7.228], [1.394, 0.94, 11.243], [0.076, 0.654, 12.16], [5.227, 0.574, 5.967], [1.593, 3.952, 19.122], [0.638, 4.596, 6.364], [6.928, 9.891, 17.164], [5.017, 7.252, 7.58], [0.48, 10.09, 13.327], [6.438, 6.106, 13.694], [9.304, 4.631, 8.257], [4.519, 5.859, 5.43], [5.155, 7.275, 5.953], [0.322, 10.137, 7.447], [7.427, 5.22, 14.553], [2.884, 9.337, 11.426], [6.736, 7.377, 5.569], [9.736, 7.748, 13.43], [4.384, 8.617, 5.532], [4.37, 9.854, 8.078], [9.945, 5.639, 11.825], [9.845, 3.436, 10.766], [10.326, 4.109, 12.234], [8.979, 3.137, 6.106], [5.142, 6.276, 14.75], [10.008, 3.449, 9.142], [3.371, 1.441, 12.676], [9.969, 4.158, 13.89], [3.536, 2.013, 22.809], [2.017, 5.598, 20.249], [8.78, 0.602, 22.324], [3.538, 0.64, 24.284], [1.789, 3.13, 22.507], [3.68, -0.704, 20.251], [0.038, 2.016, 22.805], [7.146, 1.716, 20.732], [5.3, 0.575, 20.252], [10.16, 3.474, 16.656], [5.285, 0.602, 22.323], [3.534, 5.9, 24.255], [1.26, 7.315, 15.014], [0.048, 6.668, 20.482], [6.822, 9.798, 19.948], [1.792, 8.387, 22.495], [5.232, 5.803, 20.072], [3.443, 1.79, 20.581], [7.037, 3.461, 24.328], [1.58, 1.289, 18.36], [3.533, 3.458, 24.33], [0.04, 7.27, 22.776], [5.285, 4.608, 23.893], [8.785, 3.128, 22.513], [0.08, 1.72, 20.545], [3.543, 8.696, 24.314], [8.79, -0.654, 23.901], [-0.047, 8.021, 18.901], [5.285, 3.128, 22.518], [0.039, 3.461, 24.322], [7.04, 7.267, 22.78], [3.565, 3.102, 18.933], [0.036, 5.9, 24.247], [5.282, 5.855, 22.301], [1.6, 9.118, 18.832], [8.544, 5.699, 20.254], [5.294, 8.385, 22.498], [1.789, 5.86, 22.297], [7.643, 10.065, 13.741], [0.215, 6.764, 17.29], [7.034, 0.642, 24.285], [0.041, 8.698, 24.314], [0.039, 0.642, 24.275], [8.793, 0.259, 20.192], [3.541, 7.268, 22.777], [7.034, 5.901, 24.256], [7.28, 2.981, 18.932], [3.486, 7.062, 20.664], [7.259, 3.907, 17.205], [5.441, 2.025, 18.849], [8.781, 5.857, 22.298], [7.044, 8.697, 24.319], [6.848, 4.521, 20.182], [3.662, 4.506, 20.556], [9.223, 4.062, 19.321], [1.788, 4.608, 23.886], [8.535, 6.79, 18.569], [7.034, 2.014, 22.81], [3.548, 2.362, 16.993], [7.15, 8.37, 18.419], [8.786, 4.608, 23.888], [2.32, 6.652, 18.554], [7.03, 7.004, 20.695], [5.292, -0.654, 23.902], [1.793, 0.604, 22.322], [0.053, 2.711, 18.563], [8.789, 8.385, 22.496], [1.792, -0.654, 23.9], [-0.002, 9.644, 20.625], [1.681, 0.232, 20.187], [3.518, 8.392, 18.784], [5.326, 7.534, 18.927], [4.762, 4.629, 18.328], [6.634, 7.137, 16.737], [1.529, 1.931, 15.228], [3.211, 3.317, 12.468], [3.289, 8.382, 13.724], [2.698, 0.64, 16.485], [1.308, 9.874, 16.05], [5.241, 3.669, 15.969], [9.117, 8.987, 15.775], [10.352, 2.534, 14.942], [5.435, 8.884, 15.23], [8.72, 5.534, 16.39], [3.823, 7.442, 16.679], [3.997, 3.878, 13.938], [8.776, 1.574, 18.609], [2.412, 4.844, 16.143], [0.134, 8.883, 14.788], [3.765, -0.434, 17.592], [8.984, 9.298, 18.717], [9.179, 1.189, 15.537], [4.074, 4.258, 11.063], [3.712, 0.246, 14.916], [7.557, 0.162, 15.568], [6.85, 7.596, 13.23], [2.037, 6.505, 16.529], [1.47, 3.934, 12.308]]}, "notes_on_the_results": {"known_limit": "Where our DFT code holds a lanthanide's 4f shell in the core, it uses pslibrary's PAW files with an added f projector. That projector was set by agreement with VASP, so a repeat in VASP isn't wholly independent. "}, "run_times": ["melt and quench of 2 cells with the learned potential PET-MAD, 64 runs (170 atoms): 3,091 to 5,997 s each on 4 vCPUs (AMD EPYC, Intel Xeon).", "r²SCAN relaxation in our DFT code, 128 runs (170 atoms): 136 to 836 s each on 16 vCPUs (AMD EPYC, Intel Xeon).", "HSE06 single point in our DFT code, 4 runs (170 atoms): 491 to 578 s each on 16 vCPUs (AMD EPYC)."]}